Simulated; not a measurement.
{"formula": "PrInO3", "space_group": "Pnma", "property": "point defect", "of": {"defect": "F on O's site", "site": ["O", "4c", 0.4526, 0.25, 0.6182]}, "method": {"name": "r²SCAN supercell at one k-point, searched from several starting structures in PBEsol, corrected for its size, and set against HSE06's band edges", "program": "VASP 6.6.1, with our DFT code for the band edges and the permittivity, and pydefect 0.10.1 for the correction", "known_error": "Twenty donors' levels were 0.15 eV from measured ones on average, but the seven deeper than 0.1 eV were 0.4 off and the worst 1.4; formation energies were 0.5 eV off for Schottky and Frenkel pairs, nearly all in halides, and a like calculation of neutral oxygen vacancies was 0.8 eV off."}, "notes": ["Charges from +1 to −1 were calculated, in a supercell of 80 atoms whose images lie 11.4 Å apart. There, at one mean-value k-point, away from Γ, VASP relaxed twelve defect structures with PBEsol, and then, with r²SCAN, the best at each charge that the defect held. A relaxation stops, often at its first step in the second functional, once it is predicted to gain under 4 meV more in the first or 8 meV in the second, and that gain is counted. One that runs out of steps may have up to 50 meV left. The size correction (after Kumagai and Oba) uses a static permittivity of 18 to 22 by axis. Of two sites it is on the one that is lowest at a charge of +1, by 0.04 eV in PBEsol. Its other charges were started only there, and on another site its levels may differ.", "Aligned by the mean electrostatic potential, HSE06's valence-band top lies 0.67 eV below r²SCAN's, and its conduction-band bottom 0.14 eV above r²SCAN's, whose gap is 3.40 eV with the supercell's settings. The 4f electrons of Pr are held in the core, so any band edge, level or trapping that they would bring is left out. Unless it is said below, a deep level stays put while those edges move, so its depth changes by that edge's shift.", "The competing phases have Pr only as trivalent, so a real phase with another valence could raise the defect's least cost.", "The remaining notes are on the crystal's structure and ground state.", "Pr is calculated as trivalent, with its 4f electrons held in the core, so their moment and levels are left out. Its PAW file is pslibrary's, regenerated with an added f projector that was set by agreement with VASP.", "Pr's filled 4f level can really lie above the anions' bands, and narrow the gap greatly.", "The gap in r²SCAN is usually too narrow, unless a real 4f level lies inside it."], "caution": "Some of these results are doubtful; see the notes after them.", "structure": {"cell": {"a": 5.958, "b": 8.205, "c": 5.676}, "sites": [["Pr", "4c", 0.0606, 0.25, 0.4812], ["In", "4a", 0, 0, 0], ["O", "4c", 0.4526, 0.25, 0.6182], ["O", "8d", 0.1971, 0.5618, 0.6945]], "relaxed_in": "r²SCAN", "starting_structure": "a calculated one from the Materials Project"}, "values": {"host_band_gap_eV": 4.21, "stable_charges": [1, 0], "transition_levels": [{"charges": "+1/0", "above_valence_band_eV": 4.19, "below_conduction_band_eV": 0.01, "kind": "shallow donor"}], "formation_energy_with_fermi_level_at_valence_band_top_eV": {"+1": -2.11, "0": 2.08, "-1": 6.62}, "formation_energy_with_fermi_level_in_mid_gap_eV": 0.0, "growth_for_these_energies": {"favours_the_defect": "most", "chemical_potentials_from_elements_at_0_K_eV": {"F": -4.64, "O": -3.07}, "in_equilibrium_with": ["solid InO from Alexandria", "solid PrOF from the Materials Project"]}}, "ground_state": {"method": "r²SCAN", "program": "our DFT code", "energy_above_hull_meV_per_atom": 0, "magnetic_order_without_4f_moments": "none"}, "notes_on_the_results": {"notes": ["The level (+1/0) is shallow: no deeper state of its electron was found by a search that began in PBEsol, and a hydrogen-like model with a calculated band mass of 0.41 free-electron masses binds it by roughly 0.014 eV. No negative state was found to be stable in the gap (though the crossing (+1/−1) lies only 0.16 eV inside the conduction band).", "At a charge of +1, it has 2 In at 2.32 Å and 2 Pr at 2.45 to 2.55 Å, where O had 2 In at 2.18 Å and 2 Pr at 2.36 to 2.46 Å.", "At a charge of −1 it or the atoms near it can rearrange, but the best such structure that was found misses being stable by 0.33 eV where it comes nearest: it has 1 In at 2.23 Å, 2 Pr at 2.30 to 2.44 Å and 2 O at 2.48 to 2.63 Å, where O had 2 In at 2.18 Å and 2 Pr at 2.36 to 2.46 Å (of which 1 In is now 2.87 Å away), and lies 1.1 Å off the site.", "At a charge of −1 the extra electrons spread widely from each of the search's usual starting structures that settled in PBEsol, whose conduction band lies too low. So four distorted starting structures were relaxed again at a k-point where that band lies 0.60 eV higher. The lowest structure that kept those electrons localised was relaxed in r²SCAN at the usual k-point, and kept them there too.", "F₂ and O₂ are taken as no richer than at 1000 K and 1 bar, and all else is at 0 K. With the Fermi level less than 2.11 eV above the valence-band top its energy is below zero, so it would form until it had pushed the Fermi level back.", "Only the nearest neighbours are listed, so longer bonds may be left out. HSE06 often makes so wide a gap too narrow, by a few tenths of an eV or, in the widest, by over 2 eV, so levels may lie further from one edge or both than is given, and one just inside the true gap may be missed. The edges' error also passes into the formation energies of charged states, and of those with a shallow or localised carrier.", "The remaining notes are on the crystal's structure and ground state.", "Learned potentials relaxed some other structures of this formula and put them higher, and DFT didn't calculate them, so one may still be lower."]}, "run_times": {"this_property": ["Our DFT code, r²SCAN single point (20 atoms, 36 k-points): 7 s on 4 vCPUs (AMD EPYC 9R45).", "Our DFT code, HSE06 single point with band energies (20 atoms, 24 k-points, bands at 2 k-points): 57 s on 16 vCPUs (AMD EPYC).", "Our DFT code, r²SCAN single point with band energies (20 atoms, 64 k-points, bands at 4 k-points): 18 s on 4 vCPUs (Intel Xeon 6975P-C).", "Our DFT code, r²SCAN DFPT Γ-point phonons, permittivity and Born charges with their ground state (20 atoms, 36 k-points, 144-point k-mesh for the field's response in a reduced basis): 27 min on 4 vCPUs (Intel Xeon 6975P-C).", "pydefect, finite-size charge corrections, 13 runs: 2 to 3 s each on 4 vCPUs (AMD EPYC), summing to 30 s.", "Its runs, timed or not, include those on the perfect crystal, and any on an element, but not those behind its hull of competing phases."]}}